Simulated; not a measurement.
{"guest": "Rh", "face": "Nb(110)", "about": "Rh in place of Nb, from the face inwards. That bears on whether it gathers at the face of a growing film of Nb, or is buried in it.", "method": "Plane-wave PAW DFT in VASP 6.6.1, with its usual datasets at 450 eV. rev-vdW-DF2 made the structures, from the proposals of the learned potential PET-MAD. RPBE, BEEF-vdW and r²SCAN+rVV10 are single points on those, with all lengths scaled to each one's own lattice. The face is an ideal one, in a small cell with no other defect, and energies are electronic unless they say otherwise. The slab is Nb48, 11.6 Å thick with its lowest 16 atoms held, in a cell of 0.61 nm² by 25.1 Å. Its k-mesh is 3×3 for structures and 4×4 shifted for energies, which are extrapolated from a Gaussian smearing of 0.2 eV, and have a dipole correction. The slab's runs have no spin, and each state was tested for a magnet from one start in rev-vdW-DF2. Against rev-vdW-DF2's, lengths are +1.2% in RPBE, +0.8% in BEEF-vdW, +0.1% in r²SCAN+rVV10. The guest is counted from solid Rh, and the atom that it replaces from solid Nb.", "search": "One Nb atom was replaced in each of 3 of its planes. At each site, PET-MAD relaxed 32 starts up to 1.5 Å off the site, and DFT the lowest one or two that stayed within 2.4 Å of it and left the other atoms on theirs. Any structure in which whole planes of the film had slid was set aside, even if lower, since these values are for the unfaulted film. The guest may be lower between the atoms, on top of the face, or where a neighbour has filled the site, none of which is sought here, and nor is any barrier.", "known_errors": ["Our check against measurements, mostly quoted ones, had only lone atoms in pure metals, with no halogen and only two on a lattice site. It added the interstitials' zero-point energies. For the deepest H's energy against the enthalpy of solution in the bulk, in 14 cases (H), rev-vdW-DF2 was off by a mean 0.11 eV (24% of their mean size), and by 21% in the changes between them, which met our mark. The first figure is 42% in RPBE, 52% in BEEF-vdW and 23% in r²SCAN+rVV10. For the face's state against the deepest, beside the enthalpy of segregation, in 15 cases (C, S, Si and H), rev-vdW-DF2 was off by a mean 0.29 eV (23% of their mean size), and by 56% in the changes between them, which missed our mark. The first figure is 25% in RPBE, 25% in BEEF-vdW and 30% in r²SCAN+rVV10. Those on a lattice site were off by 0.70 eV (50%) and 0.75 eV (79%), against measurements that we had marked beforehand as weak.", "In random samples, the differences between a case's states and tops moved by a mean 0.01 eV (1% of their mean size) and at most 0.10 eV, in 174 cases, with two more k-points each way in rev-vdW-DF2. Lone atoms' formation energies then moved by a mean 0.01 eV (1% of their mean size) and at most 0.14 eV, in 171 cases. The Bader charges' grid wasn't tested.", "Our DFT code, a second code with its own datasets, differed on the energies between states and tops by a mean 0.02 eV (1% of their mean size) and at most 0.14 eV, in 122 cases, and in r²SCAN+rVV10 by a mean 0.02 eV (1% of their mean size) and at most 0.15 eV, in 122 cases. It didn't repeat the formation energies.", "On lattice sites, a larger slab moved those differences in rev-vdW-DF2 by a mean 0.11 eV (13% of their mean size) and at most 0.53 eV, in 18 cases, and the formation energies by a mean 0.09 eV (5% of their mean size) and at most 0.59 eV, in 20 cases.", "Between the atoms, a larger slab moved those differences in rev-vdW-DF2 by a mean 0.08 eV (4% of their mean size) and at most 0.37 eV, in 9 cases, and the formation energies by a mean 0.05 eV (4% of their mean size) and at most 0.20 eV, in 9 cases.", "With three times the starts, on the same potential, 1 of 119 states and 1 of 15 tops were new or over 0.05 eV lower."], "sites": [{"site_under_the_outermost_atoms_Å": 0.0, "the_guest_lies": "in the site", "formation_energy_eV": {"rev-vdW-DF2": -1.17, "RPBE": -1.25, "BEEF-vdW": -1.25, "r²SCAN+rVV10": -1.24, "range": "0.08 eV, 7% of their mean size", "signs": "agree"}, "energy_over_that_at_4.6_Å_eV": {"rev-vdW-DF2": 0.18, "RPBE": 0.08, "BEEF-vdW": 0.06, "r²SCAN+rVV10": 0.23, "range": "0.17 eV, 124% of their mean size", "signs": "agree"}, "in_rev-vdW-DF2": {"move_off_the_site_Å": 0.19, "height_over_the_clean_face's_outermost_atoms_Å": -0.19, "nearest_neighbours_Å": {"Nb": [2.62, 2.62, 2.86, 2.86, 2.86, 2.86, 3.13, 3.13]}, "bader_charge_e": -1.18, "largest_move_of_a_film_atom_Å": 0.04, "it_and_its_neighbours_Å": "Rh 0.00 0.00 -0.19; Nb 1.34 -0.95 -2.23; Nb -1.34 0.95 -2.23; Nb -2.68 -0.97 -0.02; Nb 0.02 2.85 -0.02; Nb 2.68 0.97 -0.02; Nb -0.02 -2.85 -0.02; Nb 1.36 1.93 -2.24; Nb -1.37 -1.93 -2.24"}}, {"site_under_the_outermost_atoms_Å": 2.2, "the_guest_lies": "in the site", "formation_energy_eV": {"rev-vdW-DF2": -0.86, "RPBE": -0.86, "BEEF-vdW": -0.82, "r²SCAN+rVV10": -0.97, "range": "0.15 eV, 17% of their mean size", "signs": "agree"}, "energy_over_that_at_4.6_Å_eV": {"rev-vdW-DF2": 0.49, "RPBE": 0.46, "BEEF-vdW": 0.48, "r²SCAN+rVV10": 0.5, "range": "0.04 eV, 8% of their mean size", "signs": "agree"}, "in_rev-vdW-DF2": {"move_off_the_site_Å": 0.05, "height_over_the_clean_face's_outermost_atoms_Å": -2.29, "nearest_neighbours_Å": {"Nb": [2.75, 2.75, 2.83, 2.83, 2.83, 2.83, 2.83, 2.83, 3.21, 3.21, 3.26, 3.26, 3.27, 3.27]}, "bader_charge_e": -1.26, "largest_move_of_a_film_atom_Å": 0.08, "it_and_its_neighbours_Å": "Rh 0.00 0.00 -2.29; Nb 1.31 -0.93 -0.06; Nb -1.32 0.93 -0.06; Nb -2.67 -0.93 -2.28; Nb -0.01 2.83 -2.28; Nb 0.01 -2.83 -2.28; Nb 2.67 0.93 -2.28; Nb 1.34 -0.95 -4.59; Nb -1.34 0.95 -4.59; Nb 1.32 1.87 -0.04; Nb -1.32 -1.87 -0.04; Nb -1.34 -1.89 -4.58; Nb 1.34 1.89 -4.58; Nb 2.67 -1.89 -2.28; Nb -2.67 1.89 -2.28"}}, {"site_under_the_outermost_atoms_Å": 4.6, "the_guest_lies": "in the site", "formation_energy_eV": {"rev-vdW-DF2": -1.35, "RPBE": -1.32, "BEEF-vdW": -1.3, "r²SCAN+rVV10": -1.47, "range": "0.17 eV, 12% of their mean size", "signs": "agree"}, "in_rev-vdW-DF2": {"move_off_the_site_Å": 0.03, "height_over_the_clean_face's_outermost_atoms_Å": -4.61, "nearest_neighbours_Å": {"Nb": [2.8, 2.8, 2.82, 2.83, 2.83, 2.83, 2.83, 2.83, 3.27, 3.27, 3.27, 3.27, 3.28, 3.28]}, "bader_charge_e": -1.32, "largest_move_of_a_film_atom_Å": 0.07, "it_and_its_neighbours_Å": "Rh 0.00 0.00 -4.61; Nb 1.32 -0.93 -6.89; Nb -1.32 0.94 -6.89; Nb -1.33 0.94 -2.30; Nb 1.33 -0.94 -2.30; Nb 2.67 0.93 -4.61; Nb -0.01 2.83 -4.61; Nb 0.01 -2.83 -4.61; Nb -2.67 -0.93 -4.61; Nb -1.34 -1.90 -6.90; Nb 1.34 1.90 -6.90; Nb 1.34 1.89 -2.30; Nb -1.34 -1.90 -2.30; Nb 2.67 -1.89 -4.61; Nb -2.68 1.89 -4.61"}}], "run_times": ["rev-vdW-DF2 single points on a crystal at several volumes in VASP, 2 runs (1 atoms): 361 to 382 s each on 16 vCPUs (AMD EPYC).", "RPBE single points on a crystal at several volumes in VASP, 2 runs (1 atoms): 25 to 28 s each on 16 vCPUs (Intel Xeon).", "BEEF-vdW single points on a crystal at several volumes in VASP, 2 runs (1 atoms): 242 to 380 s each on 16 vCPUs (AMD EPYC, Intel Xeon).", "r²SCAN+rVV10 single points on a crystal at several volumes in VASP, 2 runs (1 atoms): 82 to 96 s each on 16 vCPUs (AMD EPYC).", "a search with the learned potential PET-MAD, 4 runs (48 atoms): 30 to 98 s each on 16 vCPUs (AMD EPYC, Intel Xeon).", "rev-vdW-DF2 relaxation of a slab in VASP, with the learned potential PET-MAD choosing the steps, 5 runs (48 atoms): 1,000 to 1,927 s each on 16 vCPUs (AMD EPYC).", "rev-vdW-DF2 single point on a slab in VASP, with Bader's charges by critic2, 4 runs (48 atoms): 776 to 1,199 s each on 16 vCPUs (AMD EPYC, Intel Xeon).", "RPBE, BEEF-vdW and r²SCAN+rVV10 single points on a slab in VASP, 4 runs (48 atoms): 2,569 to 4,356 s each on 16 vCPUs (AMD EPYC, Intel Xeon).", "rev-vdW-DF2 test for spin in VASP, 4 runs (48 atoms): 1,740 to 2,313 s each on 16 vCPUs (AMD EPYC, Intel Xeon)."]}